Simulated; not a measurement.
{"formula": "C15H18ClF2NO", "space_group": "C2", "property": "Bader charges", "method": {"name": "r²SCAN+rVV10, with Bader's analysis of the density", "program": "our DFT code", "known_error": "In our tests on over 100 crystals, our DFT code's and VASP's mean charges of an element differed by 0.01 e in the median, and by about 0.3 e at most, in perchlorates, where our DFT code's match a calculation with all the electrons."}, "notes": ["Sites are numbered by element in the order of the structure's list, and are given only where an element's atoms differ by 0.05 e or more.", "A Bader charge is not an oxidation state: in a salt it's usually smaller, and in an alloy it also counts how the atoms share the space.", "Our own script averages the atoms' charges, and gives any maximum of the density on a bond between two like atoms of a non-metal or metalloid to those atoms.", "The remaining notes are on the crystal's structure and ground state.", "In a crystal of molecules, the gap in r²SCAN+rVV10 was typically 35 to 45% narrower than by G₀W₀ in our tests."], "structure": {"cell": {"a": 14.669, "b": 11.413, "c": 8.807, "beta": 117.15}, "sites": [["C", "4c", 0.0647, 0, 0.3286], ["C", "4c", 0.071, 0.3934, 0.8328], ["C", "4c", 0.0872, 0.6639, 0.301], ["C", "4c", 0.1123, 0.9893, 0.2089], ["C", "4c", 0.1183, 0.2485, 0.6965], ["C", "4c", 0.123, 0.6198, 0.1907], ["C", "4c", 0.1239, 0.488, 0.7804], ["C", "4c", 0.1374, 0.6347, 0.4733], ["C", "4c", 0.148, 0.0912, 0.1471], ["C", "4c", 0.1399, 0.9527, 0.5042], ["C", "4c", 0.1757, 0.3344, 0.6409], ["C", "4c", 0.2099, 0.5496, 0.2531], ["C", "4c", 0.2223, 0.5602, 0.535], ["C", "4c", 0.2275, 0.0188, 0.2847], ["C", "4c", 0.2387, 0.0202, 0.5747], ["H", "4c", -0.0071, 0.9511, 0.275], ["H", "4c", 0.0042, 0.4312, 0.8384], ["H", "4c", 0.0207, 0.7213, 0.2531], ["H", "4c", 0.0469, 0.092, 0.3382], ["H", "4c", 0.0709, 0.5223, 0.6556], ["H", "4c", 0.0864, 0.6449, 0.0574], ["H", "4c", 0.087, 0.1795, 0.6008], ["H", "4c", 0.0894, 0.9153, 0.1213], ["H", "4c", 0.1124, 0.6723, 0.5613], ["H", "4c", 0.1231, 0.3571, 0.958], ["H", "4c", 0.1082, 0.9563, 0.5947], ["H", "4c", 0.1257, 0.3698, 0.5151], ["H", "4c", 0.1525, 0.5606, 0.8709], ["H", "4c", 0.1704, 0.2099, 0.8192], ["H", "4c", 0.1545, 0.8598, 0.493], ["H", "4c", 0.2407, 0.5177, 0.1696], ["H", "4c", 0.2427, 0.2933, 0.6406], ["H", "4c", 0.2374, 0.8979, 0.1134], ["O", "4c", 0.0346, 0.303, 0.708], ["N", "4c", 0.2127, 0.4351, 0.7644], ["Cl", "4c", 0.1617, 0.8078, 0.9015], ["F", "4c", 0.1312, 0.2008, 0.1834], ["F", "4c", 0.1403, 0.0874, 0.9888]], "relaxed_in": "r²SCAN+rVV10", "starting_structure": "a measured one from the Crystallography Open Database"}, "values": {"mean_charges_e": {"C": 0.18, "H": 0.09, "O": -1.11, "N": -1.07, "Cl": -0.77, "F": -0.68}, "charges_of_unlike_sites_e": {"C1": 0.02, "C2": 0.5, "C3": -0.07, "C4": -0.05, "C5": 0.51, "C6": -0.06, "C7": 0.25, "C8": -0.07, "C9": 1.23, "C10": 0.02, "C11": 0.24, "C12": -0.04, "C13": -0.02, "C14": 0.24, "C15": -0.03, "H1": 0.07, "H2": 0.06, "H3": 0.1, "H4": 0.03, "H5": 0.05, "H6": 0.07, "H7": 0.04, "H8": 0.1, "H9": 0.07, "H10": 0.07, "H11": 0.04, "H12": 0.09, "H13": 0.1, "H14": 0.08, "H15": 0.03, "H16": 0.07, "H17": 0.07, "H18": 0.49}, "mean_basin_volumes_Å3": {"C": 8.7, "H": 5.8, "O": 13.9, "N": 8.3, "Cl": 34.4, "F": 15.5}}, "ground_state": {"method": "r²SCAN+rVV10", "program": "our DFT code", "energy_above_hull_meV_per_atom": 225, "magnetic_order": "none"}, "notes_on_the_results": {"notes": ["The remaining notes are on the crystal's structure and ground state.", "Its volume ends 6% smaller than in the measured structure from which it began. The calculation leaves out thermal and zero-point expansion."]}, "run_times": {"this_property": ["Our DFT code, r²SCAN+rVV10 single point with Bader charges (76 atoms, 75 k-points): 53 s on 16 vCPUs (AMD EPYC)."]}}